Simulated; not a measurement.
{"formula": "C", "space_group": "Fd-3m", "property": "a dopant's or impurity's charge states, levels and formation energy", "of": {"defect": "interstitial Mg"}, "series": ["Guests between the atoms in C (Fd-3m)", "Mg between the atoms in different crystals"], "results": {"r²SCAN": {"method": {"name": "r²SCAN supercell at one k-point, searched from several starting structures in PBEsol, corrected for its size, and set against HSE06's band edges, with the energies of the states that are stable or nearly so from a larger supercell of 280 atoms", "program": "VASP 6.6.1 for the supercells and the alignment of the band edges, and our DFT code for the host's permittivities, gap in HSE06 and competing phases, with our own scripts for the search, the relaxations and the size correction", "known_error": "As it's run here, against 10 measured levels of interstitials (all in Si or Ge), this method was 0.08 eV off on average, or 7% of the gap (18% at worst), where guessing mid-gap is 27% off. Any that it didn't find in the gap (2) count as at its edge. That passed our mark. The tests of the method as it's run here weren't blind: the calculation, and our rules for which values count, were refined after results on those cases had been seen, though nothing was fitted to them. Formation energies were checked only for 8 interstitial 3d metals in Si, and were 0.43 eV (16%) from measured ones on average, and mostly too low.", "formation_energies": "They are VASP's, all lowered by 0.10 eV, which is our DFT code's difference from it on single points at a charge of +1, each with its own elements. That is because VASP's PAW files here are lighter."}, "values": {"host_band_gap_in_HSE06_eV": 5.3, "stable_charges": [2, 1, 0], "further_charges_may_be_stable": true, "transition_levels": [{"charges": "+2/+1", "above_valence_band_eV": 2.26, "below_conduction_band_eV": 3.04}, {"charges": "+1/0", "above_valence_band_eV": 3.1, "below_conduction_band_eV": 2.2}], "formation_energy_with_fermi_level_at_valence_band_top_eV": {"+2": 12.7, "+1": 14.96, "0": 18.06}, "formation_energy_with_fermi_level_in_mid_gap_eV": 17.61, "growth_for_these_energies": {"favours_the_defect": "most", "chemical_potentials_from_elements_at_0_K_eV": {"Mg": -0.03}, "in_equilibrium_with": ["solid Mg₂C₃ from the Materials Project"]}, "unpaired_electrons": {"+2": 0, "+1": 1, "0": 0}, "capture_of_a_carrier": {"charge_before": 2, "captures": "electron", "zero_phonon_line_eV": 3.04, "relaxation_energy_eV": 1.22, "mean_phonon_energy_meV": 49, "huang_rhys_factor": 25.2, "classical_barrier_to_nonradiative_capture_eV": 0.67, "emission_width_at_300_K_eV": 0.67}}, "bader_charges": {"method": "Bader's partition of r²SCAN's density in our DFT code, on VASP's structures and spins, in units of e. They are usually much smaller than formal charges.", "by_the_cell's_charge": {"+2": {"guest": 1.64, "nearest_neighbours": [{"element": "C", "count": 10, "mean_charge": -0.21, "in_the_perfect_crystal": 0.0}]}, "+1": {"guest": 1.64, "nearest_neighbours": [{"element": "C", "count": 10, "mean_charge": -0.21, "in_the_perfect_crystal": 0.0}]}, "0": {"guest": 1.64, "nearest_neighbours": [{"element": "C", "count": 9, "mean_charge": -0.23, "in_the_perfect_crystal": 0.0}]}, "−1": {"guest": 1.65, "nearest_neighbours": [{"element": "C", "count": 8, "mean_charge": -0.23, "in_the_perfect_crystal": 0.0}]}, "−2": {"guest": 1.64, "nearest_neighbours": [{"element": "C", "count": 7, "mean_charge": -0.26, "in_the_perfect_crystal": 0.0}]}}}, "second_code": {"method": "Our DFT code repeated the stable states in r²SCAN as single points on VASP's structures and spins, with its own PAW files and its own energies of the elements. It then searched each for a lower electronic state, with the spin free and the atoms held. The structures, the band edges, any change in a larger supercell and any hydrogen-like estimate are taken from the first calculation, so those aren't checked.", "levels_above_valence_band": {"(+2/+1)": {"VASP_eV": 2.26, "dft_eV": 2.3, "difference_as_percent_of_the_gap": 0.7}, "(+1/0)": {"VASP_eV": 3.1, "dft_eV": 3.11, "difference_as_percent_of_the_gap": 0.3}}, "formation_energy_from_the_elements_in_mid_gap": {"VASP_eV": 17.68, "dft_eV": 17.58, "difference_as_percent": -0.6}, "search_by_charge": {"+2": "It found no state more than 0.05 eV lower.", "+1": "It found no state more than 0.05 eV lower.", "0": "It found no state more than 0.05 eV lower.", "−1": "It found no state more than 0.05 eV lower.", "−2": "It found no state more than 0.05 eV lower."}}, "g0w0": {"method": "Our DFT code ran G₀W₀ from r²SCAN, without spin–orbit coupling, on the host's own cell, with a k-mesh of 6×6×6, and on the defect's closed shells, with the supercell's 128 sites and one k-point. A closed shell's quasiparticle gives the level with the atoms held, and our own code corrects that for the cell's size, taking its charge as a point. VASP's energy of the relaxation that follows is added where an electron leaves, and subtracted where one arrives. A level that takes several electrons at once is the mean of its steps. These levels weren't converged in the cell's size or checked against measurements, and a d or f level can depend strongly on the functional from which G₀W₀ starts.", "host's_gap_eV": 5.78, "levels": {"(+2/+1)": {"r²SCAN's_level_as_percent_of_HSE06's_gap": 43, "G₀W₀'s_level_above_its_valence_band_eV": 2.7, "as_percent_of_its_gap": 47, "steps": [{"from_charge": 2, "to_charge": 1, "G₀W₀'s_level_with_the_atoms_held_eV": 4.07, "r²SCAN's_relaxation_energy_eV": 1.22, "change_in_a_larger_supercell_eV": -0.14}]}, "(+1/0)": {"r²SCAN's_level_as_percent_of_HSE06's_gap": 58, "G₀W₀'s_level_above_its_valence_band_eV": 3.38, "as_percent_of_its_gap": 58, "steps": [{"from_charge": 0, "to_charge": 1, "G₀W₀'s_level_with_the_atoms_held_eV": 3.18, "r²SCAN's_relaxation_energy_eV": 0.32, "change_in_a_larger_supercell_eV": -0.12}]}}}}, "HSE06": {"method": {"name": "HSE06 supercell at one k-point, with the atoms relaxed from where r²SCAN left them after a search in PBEsol, and corrected for its size, with r²SCAN's changes of energy in a larger supercell of 280 atoms", "program": "Our DFT code, after the semilocal runs in VASP 6.6.1, with our own scripts for the search, the relaxations and the size correction", "known_error": "As it's run here, against 9 measured levels of interstitials (all in Si or Ge), this method was 0.13 eV off on average, or 12% of the gap (28% at worst), where guessing mid-gap is 26% off. Any that it didn't find in the gap (2) count as at its edge. That missed our pass mark, since it lacked over a fifth of the levels. It gave no value for 1 more. The tests of the method as it's run here weren't blind: the calculation, and our rules for which values count, were refined after results on those cases had been seen, though nothing was fitted to them."}, "values": {"host_band_gap_eV": 5.3, "stable_charges": [2, 1, 0], "further_charges_may_be_stable": true, "transition_levels": [{"charges": "+2/+1", "above_valence_band_eV": 2.3, "below_conduction_band_eV": 3.0}, {"charges": "+1/0", "above_valence_band_eV": 3.0, "below_conduction_band_eV": 2.3}], "capture_of_a_carrier": {"charge_before": 0, "captures": "hole", "zero_phonon_line_eV": 3.0, "relaxation_energy_eV": 0.38, "mean_phonon_energy_meV": 88, "huang_rhys_factor": 4.3, "classical_barrier_to_nonradiative_capture_eV": 4.46, "emission_peak_if_radiative_eV": 2.61, "emission_width_at_300_K_eV": 0.45}}}, "DD-RSH-CAM": {"method": {"name": "DD-RSH-CAM supercell at one k-point, with the atoms relaxed from where r²SCAN left them after a search in PBEsol, and corrected for its size, with r²SCAN's changes of energy in a larger supercell of 280 atoms", "program": "Our DFT code, after the semilocal runs in VASP 6.6.1, with our own scripts for the search, the relaxations and the size correction", "known_error": "As it's run here, against 9 measured levels of interstitials (all in Si or Ge), this method was 0.23 eV off on average, or 20% of the gap (54% at worst), and mostly too high, where guessing mid-gap is 26% off. Any that it didn't find in the gap (2) count as at its edge. That missed our pass mark, since it lacked over a fifth of the levels. It gave no value for 1 more. The tests of the method as it's run here weren't blind: the calculation, and our rules for which values count, were refined after results on those cases had been seen, though nothing was fitted to them."}, "values": {"host_band_gap_eV": 5.56, "stable_charges": [2, 1, 0], "further_charges_may_be_stable": true, "transition_levels": [{"charges": "+2/+1", "above_valence_band_eV": 2.5, "below_conduction_band_eV": 3.05}, {"charges": "+1/0", "above_valence_band_eV": 3.2, "below_conduction_band_eV": 2.35}], "capture_of_a_carrier": {"charge_before": 2, "captures": "electron", "zero_phonon_line_eV": 3.05, "relaxation_energy_eV": 1.35, "mean_phonon_energy_meV": 45, "huang_rhys_factor": 29.8, "classical_barrier_to_nonradiative_capture_eV": 0.53, "emission_peak_if_radiative_eV": 1.7, "emission_width_at_300_K_eV": 0.69}}}}, "formation_energy_from_the_elements_in_mid_gap": {"about": "The guest comes from its element at 0 K, and any atom that it replaces returns to its own, so no compound limits their chemical potentials. The Fermi level is in the middle of HSE06's gap, and each method has its own lowest charge there. The elements have r²SCAN's structures and magnetic orders in each method, but for weak moments and moves worth under 0.05 eV, and any change that r²SCAN found in a larger supercell is added in each. Unless it's noted otherwise, the r²SCAN and rev-vdW-DF2 values are VASP's, shifted by our DFT code's difference from it on single points in r²SCAN. The HSE06 value comes from the same code and supercells as its levels, with no dispersion forces. The rev-vdW-DF2 value comes from single points in VASP on r²SCAN's structures and spins, at each charge within 0.5 eV of the lowest in r²SCAN. HSE06's and rev-vdW-DF2's formation energies haven't been checked against measurements.", "r²SCAN": {"program": "VASP, shifted towards our DFT code", "charge": 1, "energy_eV": 17.58}, "HSE06": {"program": "our DFT code", "charge": 1, "energy_eV": 17.84, "by_charge_with_fermi_level_at_valence_band_top_eV": {"+2": 12.89, "+1": 15.19, "0": 18.19}}, "rev-vdW-DF2": {"program": "VASP, shifted towards our DFT code", "charge": 1, "energy_eV": 17.62}, "agreement": {"on_the_sign": "they agree", "spread_eV": 0.26, "spread_as_percent_of_the_mean_size": 1}}, "explaining_quantities": {"about": "These are for the first supercell, and the charges that came out stable, except those whose energy is only an estimate. Each functional relaxes from the last one's structure, and stops once it's predicted to gain under 8 meV more (16 in r²SCAN, after its first step), so distances may be a few hundredths of an Å off its own minimum, or still the last one's. One k-point can split bonds that should be equal, by as much as 6% for a soft centre in a narrow gap, and so a splitting of that size doesn't show a real distortion. A guest's move off its site may be false too. Orbitals are Kohn–Sham ones at the supercell's one k-point, which misses the band edges, and count from that functional's own valence-band top with no correction for the cell's charge, so they aren't transition levels. The nearest atoms needn't all be bonded.", "host_band_edges_on_r²SCAN's_structure_with_the_mean_potentials_aligned": {"r²SCAN": {"valence_band_top_eV": 0.0, "conduction_band_bottom_eV": 4.33}, "HSE06": {"valence_band_top_eV": -0.6, "conduction_band_bottom_eV": 4.7}}, "host_static_permittivity_in_r²SCAN_principal_values": [5.8, 5.8, 5.8], "r²SCAN": {"moments_and_shares": "within VASP's atomic spheres", "by_charge": {"+2": {"no_atom_moved_in_this_functional": true, "nearest_atoms_Å": {"C": [1.73, 1.73, 1.73, 1.73, 1.91, 1.91, 1.91, 1.91, 1.91, 1.92]}, "largest_move_of_a_host_atom_Å": 0.19, "the_cell's_moment_μB": 0, "highest_filled_orbital": {"eV": -0.45, "percent_on_the_guest": 0}, "lowest_empty_orbital": {"eV": 3.87, "percent_on_the_guest": 3}}, "+1": {"nearest_atoms_Å": {"C": [1.72, 1.73, 1.78, 1.78, 1.83, 1.91, 1.91, 1.93, 1.93, 2.04]}, "largest_move_of_a_host_atom_Å": 0.39, "the_cell's_moment_μB": 1, "moment_on_the_guest_μB": 0.03, "highest_filled_orbital": {"eV": 1.87, "percent_on_the_guest": 5}, "lowest_empty_orbital": {"eV": 3.27, "percent_on_the_guest": 6}}, "0": {"nearest_atoms_Å": {"C": [1.71, 1.74, 1.91, 1.91, 1.95, 1.95, 2.11]}, "largest_move_of_a_host_atom_Å": 0.49, "the_cell's_moment_μB": 0, "highest_filled_orbital": {"eV": 2.73, "percent_on_the_guest": 7}, "lowest_empty_orbital": {"eV": 4.48, "percent_on_the_guest": 2}}, "-1": {"is_settled": false, "nearest_atoms_Å": {"C": [1.83, 1.84, 1.89, 1.99, 1.99, 2.02, 2.19, 2.24]}, "largest_move_of_a_host_atom_Å": 1.25, "the_cell's_moment_μB": 1, "moment_on_the_guest_μB": 0.03, "highest_filled_orbital": {"eV": 2.07, "percent_on_the_guest": 5}, "lowest_empty_orbital": {"eV": 3.18, "percent_on_the_guest": 5}}, "-2": {"is_settled": false, "nearest_atoms_Å": {"C": [1.85, 1.9, 2.01, 2.03, 2.05, 2.21]}, "largest_move_of_a_host_atom_Å": 1.3, "the_cell's_moment_μB": 0, "highest_filled_orbital": {"eV": 3.01, "percent_on_the_guest": 5}, "lowest_empty_orbital": {"eV": 4.6, "percent_on_the_guest": 2}}}}, "HSE06": {"moments_and_shares": "Hirshfeld's and Voronoi's, in our DFT code", "by_charge": {"+2": {"nearest_atoms_Å": {"C": [1.72, 1.72, 1.72, 1.72, 1.9, 1.91, 1.91, 1.91, 1.91, 1.91]}, "largest_move_of_a_host_atom_Å": 0.19, "the_cell's_moment_μB": 0, "highest_filled_orbital": {"eV": -0.48, "percent_on_the_guest": 0}, "lowest_empty_orbital": {"eV": 4.9, "percent_on_the_guest": 2}}, "+1": {"nearest_atoms_Å": {"C": [1.72, 1.73, 1.78, 1.78, 1.84, 1.91, 1.91, 1.93, 1.93, 2.04]}, "largest_move_of_a_host_atom_Å": 0.4, "the_cell's_moment_μB": 1, "moment_on_the_guest_μB": 0.04, "highest_filled_orbital": {"eV": 1.96, "percent_on_the_guest": 3}, "lowest_empty_orbital": {"eV": 4.11, "percent_on_the_guest": 3}}, "0": {"nearest_atoms_Å": {"C": [1.71, 1.74, 1.91, 1.91, 1.95, 1.96, 2.12]}, "largest_move_of_a_host_atom_Å": 0.51, "the_cell's_moment_μB": 0, "highest_filled_orbital": {"eV": 2.84, "percent_on_the_guest": 4}, "lowest_empty_orbital": {"eV": 5.53, "percent_on_the_guest": 1}}, "-1": {"is_settled": false, "nearest_atoms_Å": {"C": [1.84, 1.84, 1.9, 2.0, 2.0, 2.03, 2.2, 2.24]}, "largest_move_of_a_host_atom_Å": 1.27, "the_cell's_moment_μB": 1, "moment_on_the_guest_μB": 0.03, "highest_filled_orbital": {"eV": 2.21, "percent_on_the_guest": 4}, "lowest_empty_orbital": {"eV": 3.91, "percent_on_the_guest": 3}}, "-2": {"is_settled": false, "nearest_atoms_Å": {"C": [1.85, 1.91, 2.02, 2.04, 2.06, 2.22]}, "largest_move_of_a_host_atom_Å": 1.32, "the_cell's_moment_μB": 0, "highest_filled_orbital": {"eV": 3.17, "percent_on_the_guest": 3}, "lowest_empty_orbital": {"eV": 5.55, "percent_on_the_guest": 2}}}}, "DD-RSH-CAM": {"moments_and_shares": "Hirshfeld's and Voronoi's, in our DFT code", "by_charge": {"+2": {"nearest_atoms_Å": {"C": [1.72, 1.72, 1.72, 1.72, 1.9, 1.91, 1.91, 1.91, 1.91, 1.91]}, "largest_move_of_a_host_atom_Å": 0.19, "the_cell's_moment_μB": 0, "highest_filled_orbital": {"eV": -0.5, "percent_on_the_guest": 0}, "lowest_empty_orbital": {"eV": 5.24, "percent_on_the_guest": 2}}, "+1": {"nearest_atoms_Å": {"C": [1.71, 1.73, 1.78, 1.78, 1.84, 1.91, 1.91, 1.93, 1.93, 2.03]}, "largest_move_of_a_host_atom_Å": 0.39, "the_cell's_moment_μB": 1, "moment_on_the_guest_μB": 0.04, "highest_filled_orbital": {"eV": 1.94, "percent_on_the_guest": 3}, "lowest_empty_orbital": {"eV": 4.5, "percent_on_the_guest": 3}}, "0": {"nearest_atoms_Å": {"C": [1.71, 1.74, 1.91, 1.91, 1.95, 1.95, 2.12]}, "largest_move_of_a_host_atom_Å": 0.51, "the_cell's_moment_μB": 0, "highest_filled_orbital": {"eV": 2.83, "percent_on_the_guest": 4}, "lowest_empty_orbital": {"eV": 5.84, "percent_on_the_guest": 1}}, "-1": {"is_settled": false, "nearest_atoms_Å": {"C": [1.84, 1.84, 1.89, 2.0, 2.01, 2.02, 2.19, 2.24]}, "largest_move_of_a_host_atom_Å": 1.27, "the_cell's_moment_μB": 1, "moment_on_the_guest_μB": 0.03, "highest_filled_orbital": {"eV": 2.17, "percent_on_the_guest": 4}, "lowest_empty_orbital": {"eV": 4.3, "percent_on_the_guest": 3}}, "-2": {"is_settled": false, "nearest_atoms_Å": {"C": [1.85, 1.9, 2.03, 2.04, 2.06, 2.22]}, "largest_move_of_a_host_atom_Å": 1.32, "the_cell's_moment_μB": 0, "highest_filled_orbital": {"eV": 3.16, "percent_on_the_guest": 3}, "lowest_empty_orbital": {"eV": 5.88, "percent_on_the_guest": 1}}}}}, "structure": {"host": {"relaxed_in": "r²SCAN", "relaxed_by": "our DFT code", "origin_choice": 2, "cell": {"a": 3.56}, "sites": [["C", "8a", 0.125, 0.125, 0.125]], "starting_structure": "a measured one from the Crystallography Open Database"}, "defect_in_r²SCAN": {"supercell_vectors_Å": [[7.119, -7.119, 0.0], [7.119, 0.0, 7.119], [0.0, -7.119, 7.119]], "the_16_nearest_atoms_from_the_guest_by_charge_Å": {"+2": [["C", -1.01, -0.99, -0.99], ["C", -1.0, 1.0, 1.0], ["C", 0.99, -1.0, 1.01], ["C", 1.0, 1.01, -1.0], ["C", 1.91, 0.0, 0.0], ["C", 0.0, -1.91, 0.01], ["C", 0.0, 0.01, -1.91], ["C", 0.0, 1.91, 0.0], ["C", 0.0, 0.0, 1.91], ["C", -1.92, 0.0, 0.0], ["C", 2.7, -0.9, -0.9], ["C", 0.9, -2.7, -0.9], ["C", 0.9, -0.9, -2.7], ["C", 2.7, 0.9, 0.9], ["C", 0.9, 2.71, 0.9], ["C", -0.91, -2.7, 0.91]], "+1": [["C", 1.13, 1.14, -0.62], ["C", -1.06, -1.06, -0.86], ["C", -0.98, 0.93, 1.16], ["C", 0.94, -0.98, 1.16], ["C", -0.19, -0.19, -1.81], ["C", 1.9, 0.04, 0.2], ["C", 0.04, 1.9, 0.2], ["C", -0.04, -1.92, 0.17], ["C", -1.92, -0.04, 0.17], ["C", -0.02, -0.03, 2.04], ["C", 0.83, -0.95, -2.53], ["C", -0.95, 0.84, -2.53], ["C", 2.66, -0.9, -0.71], ["C", -0.9, 2.67, -0.71], ["C", 0.87, -2.73, -0.72], ["C", -2.73, 0.87, -0.72]], "0": [["C", 1.16, 1.17, -0.44], ["C", -1.09, -1.09, -0.8], ["C", -0.26, -0.27, -1.76], ["C", -0.99, 0.9, 1.23], ["C", 0.9, -0.99, 1.23], ["C", 1.89, 0.05, 0.3], ["C", 0.06, 1.89, 0.3], ["C", -1.93, -0.07, 0.26], ["C", -0.07, -1.93, 0.26], ["C", -0.05, -0.05, 2.11], ["C", -0.98, 0.8, -2.44], ["C", 0.8, -0.98, -2.44], ["C", 2.64, -0.91, -0.62], ["C", -0.91, 2.64, -0.62], ["C", -1.81, 1.72, -1.5], ["C", 1.72, -1.81, -1.5]], "-1, not settled": [["C", -0.41, -1.65, -0.61], ["C", 0.06, 0.12, 1.82], ["C", 1.67, 0.48, -0.6], ["C", -1.28, 1.35, 0.33], ["C", -1.24, -0.62, -1.44], ["C", 1.21, -0.55, 1.49], ["C", 0.65, 1.28, -1.42], ["C", -2.1, 0.36, -0.5], ["C", -0.31, 2.16, -0.5], ["C", -0.29, 0.33, -2.28], ["C", 1.24, -1.82, 1.13], ["C", -1.14, -0.6, 2.26], ["C", -1.23, -2.4, 0.37], ["C", 0.65, 1.32, 2.34], ["C", 2.42, 1.3, 0.37], ["C", -2.05, -1.44, 1.28]], "-2, not settled": [["C", 0.08, 0.1, 1.8], ["C", -0.43, -1.63, -0.68], ["C", 1.66, 0.48, -0.65], ["C", -1.3, 1.36, 0.26], ["C", 1.24, -0.58, 1.48], ["C", -1.24, -0.61, -1.49], ["C", 0.65, 1.28, -1.47], ["C", -2.1, 0.38, -0.55], ["C", -0.32, 2.17, -0.55], ["C", -0.29, 0.34, -2.33], ["C", 1.28, -1.83, 1.12], ["C", -1.13, -0.59, 2.21], ["C", -1.23, -2.37, 0.32], ["C", 0.65, 1.32, 2.29], ["C", 2.41, 1.3, 0.33], ["C", -2.05, -1.43, 1.24]]}}}, "notes": {"on all the methods": ["Charges from +2 to −4 were calculated, in a supercell of 128 atoms whose images lie 10.1 Å apart. There, at one mean-value k-point, away from Γ, VASP relaxed 128 defect structures with PBEsol, and then, with r²SCAN, the best at each charge that the defect held. A relaxation stops, often at its first step in the second functional, once it is predicted to gain under 4 meV more in the first or 8 meV in the second (16 after its first step), and that gain is counted. One that runs out of steps may have up to 50 meV left. The size correction (after Kumagai and Oba) uses a static permittivity of 5.8. Of the structures in PBEsol, 104 began from random places, at charges of +2, +1, 0, −1 and −2. An earlier best structure at each such charge was also relaxed further in PBEsol, towards a tolerance of 0.2 meV. Where PBEsol left other forms near the best there, the lowest few were relaxed in r²SCAN too. Last, four in PBEsol began from the best structure of a nearby charge. That stage, with its finds carried to nearby charges, lowered the first supercell's own state by 0.06 eV at −1, 0.23 eV at −2 and 0.22 eV at −3.", "At a charge of −1 or −2 the defect has more electrons than its kind usually holds. The extra electrons may be trapped on the host's atoms beside it, and no run shows whether they would be lower if trapped far away.", "Only its likeliest places and some random ones were calculated, so a lower one may have been missed.", "A guest that takes a host atom's site, and leaves that atom between the others, can count as this defect too, but the search often misses such forms. The values aren't compared with those of the two as separate defects, which may cost less.", "Only the nearest neighbours are listed, so longer bonds may be left out.", "Every value leaves out spin–orbit coupling, which in r²SCAN hardly changes the host's gap.", "The host was relaxed with its symmetry kept. On a coarser k-mesh that both codes took, VASP's gap with the supercell's PAW files differs from our DFT code's in HSE06 by −0.018 eV (−0.3%), and in DD-RSH-CAM by −0.009 eV (−0.2%).", "DD-RSH-CAM's share of exact exchange comes from the electronic permittivity in r²SCAN, and wasn't made self-consistent. Fitted to the screening in the random-phase approximation on r²SCAN's bands, its inverse range is 1.68 Å⁻¹.", "The search can still miss a lower structure. In 91 settled defects of a random sample, twelve further random starting structures at each charge that they held lowered the least energy at some Fermi level by over 0.1 eV in 11, in r²SCAN's first supercell. The median of those falls was 0.4 eV (17% of the gap), and the largest 1.9 eV. Counting unstable charges too, 27 of 424 states fell by over 0.1 eV. This record's search had one more round than was tested there, and how often that still misses a structure wasn't measured.", "At a charge of −1, −2 and −3, the search's last stage replaced its earlier state, for a gain of under 0.5 eV. That earlier state could still be the lower in a larger supercell or a hybrid.", "To scale any error here, 0.1 eV is 1.9% of this crystal's gap in HSE06. The tests and other runs of ours that the methods' notes cite mostly used earlier builds of the programs."], "on r²SCAN": ["Aligned by the mean electrostatic potential, HSE06's valence-band top lies 0.60 eV below r²SCAN's, and its conduction-band bottom 0.38 eV above r²SCAN's, whose gap is 4.33 eV with the supercell's settings. Unless it is said below, a deep level stays put while those edges move, so its depth changes by that edge's shift.", "With r²SCAN, VASP also relaxed the states that are stable or nearly so in a larger supercell, of 280 atoms whose images lie 12.8 Å apart, and corrected them likewise. That changed their energies by −0.14 eV at +2, −0.29 eV at +1, −0.41 eV at 0, −0.41 eV at −1 and −0.57 eV at −2. The results include those changes, while the structures and the relaxation that follows a capture are the first cell's. Any other charge takes the change of the nearest one that was repeated. Counting from the valence-band top, the first cell alone gave (+2/+1) at 2.41 eV; (+1/0) at 3.22 eV; (0/−1) at 4.07 eV; (−1/−2) at 4.60 eV. Not all of that is settled. A still larger cell might move (+2/+1), (+1/0), (−1/−2) and the formation energy by up to as much again, either way.", "At a charge of +2, it has 10 C at 1.73 to 1.92 Å. At a charge of +1, with one unpaired electron and 70% of the atoms' spin on two C, it has 10 C at 1.72 to 2.04 Å. At a charge of 0, it has 9 C at 1.71 to 1.95 Å. At a charge of −2, it has 7 C at 1.80 to 2.05 Å, and one C atom has moved 1.3 Å away from it.", "From its element at 0 K, whatever else that would form, it costs 0.03 eV less.", "At a charge of +2 the defect can capture an electron from the conduction-band bottom, which frees 3.04 eV. Of that relaxation, 0.02 eV is the correction for the cell's size. The motion and its forces are only those within the cell. By the forces that set off that motion, the phonons' mean energy is 49 meV, and so the Huang–Rhys factor is 25. That makes the band 0.57 eV wide at half its height in the cold, and 0.67 eV at 300 K. The two states' parabolas cross 0.67 eV up, which is the classical barrier to capture without light. Any error in HSE06's gap passes into these energies. Stiff modes rule the phonons' mean energy, so the Huang–Rhys factor is a lower bound. In our tests of an earlier version of this method in GaN, emission peaks were 0.15 to 0.9 eV too low, or 4 to 26% of its gap.", "A charge more negative than 0 would be unusual for this defect, and isn't counted. Whether a charge more negative than 0 is stable isn't known, since that turns on an energy that this method can't give.", "These numbers aren't settled, and are only for information. With the Fermi level at the valence-band top, the formation energy came out at 22.12 eV at a charge of −1, 26.55 eV at −2, 33.22 eV at −3 and 40.90 eV at −4. Counted from the valence-band top, the runs put the level (0/−1) at 4.07 eV and the level (−1/−2) at 4.43 eV.", "The size correction reaches 1.7 eV in the first supercell, so the energy at a charge of +2 is less sure. HSE06 often makes so wide a gap too narrow, by a few tenths of an eV or, in the widest, by over 2 eV, so levels may lie further from one edge or both than is given, and one just inside the true gap may be missed. The edges' error also passes into the formation energies of charged states, and of those with a shallow or localised carrier.", "The chemical potentials rest on energies at 0 K in r²SCAN, by our DFT code, of the elements, the host and any competing phases, each relaxed within its symmetry and searched for lower magnetic states in small cells. Those phases were picked from lists of known and predicted crystals by earlier calculations and learned potentials' estimates, so one may have been missed. Unmeasured cells that seem to be only the host with a little of the guest weren't counted."], "on HSE06": ["Our DFT code then relaxed the perfect cell and seven of the defect's structures in HSE06, on the same lattice. The perfect cell's atoms hardly moved. The valence-band top is the perfect cell's highest level, moved by HSE06's step from its k-point to the true top, and the gap of 5.3 eV is HSE06's by our DFT code.", "The study in r²SCAN has these doubts. A charge more negative than 0 would be unusual for this defect, and isn't counted. Whether a charge more negative than 0 is stable isn't known, since that turns on an energy that this method can't give. The hybrid started only from its structures, so a level beside a charge of −1 isn't settled here either.", "At each structure's end our DFT code searched for a lower electronic state, with the net spin free. The atoms were held in that search, so it can miss a state that is lower only once they have moved. For the states that count it found none more than 0.03 eV lower.", "With r²SCAN, VASP also relaxed the states that are stable or nearly so in a larger supercell, of 280 atoms whose images lie 12.8 Å apart, and corrected them likewise. That changed their energies by −0.14 eV at +2, −0.29 eV at +1, −0.41 eV at 0, −0.41 eV at −1 and −0.57 eV at −2. HSE06 wasn't run in that cell, and its energies at those charges are given the same changes. A still larger cell might move a level by up to as much again, either way. Any other charge takes the change of the nearest one that was repeated.", "As the Fermi level rises through the gap, the defect's charge seems to go from +2 to +1, then 0, then −1, then −2. (+2/+1) lies 2.30 eV above the valence-band top and 3.00 eV below the conduction-band bottom. (+1/0) lies 3.00 eV above the valence-band top and 2.30 eV below the conduction-band bottom. (0/−1) isn't settled, and came out 4.18 eV above the valence-band top and 1.12 eV below the conduction-band bottom. (−1/−2) isn't settled, and came out 4.30 eV above the valence-band top and 1.00 eV below the conduction-band bottom.", "Counting from the valence-band top, the study from r²SCAN's energies, in the same gap, has (+2/+1) at 2.26 eV; (+1/0) at 3.10 eV; (0/−1) at 4.07 eV; (−1/−2) at 4.43 eV. Not all of that study's levels are settled.", "At a charge of +2, it has 10 C at 1.72 to 1.91 Å. At a charge of +1, with one unpaired electron and 58% of the atoms' spin on two C, it has 10 C at 1.72 to 2.04 Å. At a charge of 0, it has 9 C at 1.71 to 1.96 Å.", "The defect's own relaxation in HSE06 gained 0.01 eV at +2, 0.01 eV at +1, 0.02 eV at 0, 0.02 eV at −1, 0.03 eV at −2, 0.03 eV at −3 and 0.03 eV at −4.", "At a charge of 0 the defect can capture a hole from the valence-band top, which frees 3.00 eV. The atoms then move, by 0.9 amu^½ Å in mass-weighted distance, and give 0.38 eV to phonons, so the emission peaks at 2.61 eV. By the forces that set off that motion, the phonons' mean energy is 88 meV, and so the Huang–Rhys factor is 4.3. That makes the band 0.43 eV wide at half its height in the cold, and 0.45 eV at 300 K. The two states' parabolas cross 4.5 eV up, which is the classical barrier to capture without light. Any error in HSE06's gap passes into these energies. Stiff modes rule the phonons' mean energy, so the Huang–Rhys factor is a lower bound. This hybrid's light, as it's calculated here, wasn't checked against measurement.", "HSE06 often makes so wide a gap too narrow, by a few tenths of an eV or, in the widest, by over 2 eV, so levels may lie further from one edge or both than is given, and one just inside the true gap may be missed."], "on DD-RSH-CAM": ["Our DFT code then relaxed the perfect cell and seven of the defect's structures in DD-RSH-CAM, on the same lattice. The perfect cell's atoms hardly moved. The valence-band top is the perfect cell's highest level, moved by DD-RSH-CAM's step from its k-point to the true top, and the gap of 5.6 eV is DD-RSH-CAM's by our DFT code. DD-RSH-CAM's share of exact exchange falls from 100% at short range to 17% at long range, which is the inverse of the crystal's electronic permittivity, and is half way between at 0.3 Å.", "The study in r²SCAN has these doubts. A charge more negative than 0 would be unusual for this defect, and isn't counted. Whether a charge more negative than 0 is stable isn't known, since that turns on an energy that this method can't give. The hybrid started only from its structures, so a level beside a charge of −1 isn't settled here either.", "At each structure's end our DFT code searched for a lower electronic state, with the net spin free. The atoms were held in that search, so it can miss a state that is lower only once they have moved. For the states that count it found none more than 0.03 eV lower.", "With r²SCAN, VASP also relaxed the states that are stable or nearly so in a larger supercell, of 280 atoms whose images lie 12.8 Å apart, and corrected them likewise. That changed their energies by −0.14 eV at +2, −0.29 eV at +1, −0.41 eV at 0, −0.41 eV at −1 and −0.57 eV at −2. DD-RSH-CAM wasn't run in that cell, and its energies at those charges are given the same changes. A still larger cell might move a level by up to as much again, either way. Any other charge takes the change of the nearest one that was repeated.", "As the Fermi level rises through the gap, the defect's charge seems to go from +2 to +1, then 0, then −1, then −2. (+2/+1) lies 2.50 eV above the valence-band top and 3.05 eV below the conduction-band bottom. (+1/0) lies 3.20 eV above the valence-band top and 2.35 eV below the conduction-band bottom. (0/−1) isn't settled, and came out 4.39 eV above the valence-band top and 1.17 eV below the conduction-band bottom. (−1/−2) isn't settled, and came out 4.49 eV above the valence-band top and 1.06 eV below the conduction-band bottom.", "Counting from the valence-band top, the study from r²SCAN's energies, in HSE06's gap of 5.3 eV, has (+2/+1) at 2.26 eV; (+1/0) at 3.10 eV; (0/−1) at 4.07 eV; (−1/−2) at 4.43 eV. That puts (+2/+1) 3.04 eV, (+1/0) 2.20 eV, (0/−1) 1.23 eV and (−1/−2) 0.87 eV below HSE06's conduction-band bottom. Not all of that study's levels are settled.", "At a charge of +2, it has 10 C at 1.72 to 1.91 Å. At a charge of +1, with one unpaired electron and 58% of the atoms' spin on two C, it has 10 C at 1.71 to 2.03 Å. At a charge of 0, it has 9 C at 1.71 to 1.95 Å.", "The defect's own relaxation in DD-RSH-CAM gained 0.01 eV at +2, 0.01 eV at +1, 0.01 eV at 0, 0.02 eV at −1, 0.02 eV at −2, 0.02 eV at −3 and 0.03 eV at −4.", "At a charge of +2 the defect can capture an electron from the conduction-band bottom, which frees 3.05 eV. The atoms then move, by 1.8 amu^½ Å in mass-weighted distance, and give 1.35 eV to phonons, so the emission peaks at 1.70 eV. Of that relaxation, 0.03 eV is the correction for the cell's size. The motion and its forces are only those within the cell. By the forces that set off that motion, the phonons' mean energy is 45 meV, and so the Huang–Rhys factor is 30. That makes the band 0.58 eV wide at half its height in the cold, and 0.69 eV at 300 K. The two states' parabolas cross 0.53 eV up, which is the classical barrier to capture without light. Any error in DD-RSH-CAM's gap passes into these energies. Stiff modes rule the phonons' mean energy, so the Huang–Rhys factor is a lower bound. This hybrid's light, as it's calculated here, wasn't checked against measurement."]}, "run_times": ["HSE06 single point, with a search for lower states, in our DFT code, 2 runs (128 to 129 atoms): 11 to 14 s each on one H200.", "HSE06 relaxation, with a search for lower states, in our DFT code (128 atoms): 9 s on one H200.", "HSE06 band edges of the host in our DFT code (2 atoms): 4 s on 16 vCPUs (AMD EPYC).", "HSE06 relaxation, with a search for lower states, in our DFT code, 7 runs (129 atoms): 191 to 1,381 s each on 8 vCPUs (AMD EPYC, Intel Xeon).", "DD-RSH-CAM single point, with a search for lower states, in our DFT code, 2 runs (128 to 129 atoms): 22 to 24 s each on one H200.", "DD-RSH-CAM relaxation, with a search for lower states, in our DFT code (128 atoms): 19 s on one H200.", "DD-RSH-CAM band edges of the host in our DFT code (2 atoms): 6 s on 16 vCPUs (AMD EPYC).", "DD-RSH-CAM relaxation, with a search for lower states, in our DFT code, 8 runs (129 atoms): 274 to 1,881 s each on 8 vCPUs (AMD EPYC, Intel Xeon).", "HSE06 single point of a reference in our DFT code (2 atoms): 15 s on 8 vCPUs (AMD EPYC).", "r²SCAN single point, with a search for lower states, in our DFT code, 6 runs (128 to 129 atoms): 30 to 124 s each on 8 vCPUs (AMD EPYC, Intel Xeon).", "r²SCAN single point of a reference in our DFT code (2 atoms): 4 s on 8 vCPUs (AMD EPYC).", "G₀W₀ of the host in our DFT code (2 atoms): 8 s on 16 vCPUs (AMD EPYC).", "G₀W₀ of a doped supercell in our DFT code, 3 runs (129 atoms): 44 to 128 s each on 16 vCPUs (AMD EPYC, Intel Xeon)."]}